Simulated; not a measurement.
{"material": "Pnma Sn₂S₃(001) on Cmcm BaCu₄S₃(011)", "family": "junctions of semiconductors and insulators", "design": {"substrate": "BaCu4S3", "film": "Sn2S3", "fit": 1}, "method": "One abrupt interface between two stoichiometric slabs in vacuum, at 0 K, with the film strained to the substrate. Indices are on the axes of each space group's standard setting. Each crystal was relaxed beforehand in r²SCAN+rVV10 in VASP. The learned potential PET-MAD ranked its faces and endings, and with D3 chose the arrangement, and but for magnetic metals and some other magnets set the film's thinning and inner displacements and each slab's far face, which DFT holds as they are. r²SCAN+rVV10 in our DFT code (PAW, 480 eV, dipole correction) relaxed up to 6 Å on each side of the interface, and the same atoms of each slab alone, for up to three pairs of endings. The values are those of the pair with the highest work of separation less the cost of its two cuts, which is the potential's less what the bare slabs gain in DFT. Band edges are those of the unstrained bulk crystals in HSE06, plus any spin–orbit shift from r²SCAN in VASP, lined up by the atoms' potentials in each slab's middle, and followed to the interface along any field there.", "check_against_measurements": {"summary": "The valence offsets were compared with published measurements on 103 pairs, whatever face was measured, and the conduction offsets on 40, many of them derived from measured gaps. They were 0.91 and 0.93 eV off (root mean square). Half of the valence offsets were within 0.38 eV, but 19 missed by over 1 eV, and the worst by 3.9 eV. Sorted afterwards, those with a face that is said to be made neutral by a partly filled plane, or with a warning of a field, did no better than predicting no change, and those with a gap of over 6 eV were about 1.2 eV off. The work and the dipole are unchecked. About a fifth of the library was added after this comparison: most of its magnets, ordered alloys and semimetals, every crystal of over 24 atoms, and those with Pr, Nd or a noble gas.", "properties": {"valence offset": {"bar": "missed, with a mean error in a change of 0.92 eV, against a bar of 0.35 and 1.76 for predicting no change", "least_change_taken_as_resolved": "0.95 eV"}, "conduction offset": {"bar": "missed, with a mean error in a change of 0.70 eV, against a bar of 0.35 and 1.42 for predicting no change", "least_change_taken_as_resolved": "0.95 eV"}}}, "known_limit": "Our DFT code often warns that a k-mesh, which is shifted off Γ, lacks the crystal's symmetry. For 107 bulk crystals with that warning, the HSE06 gaps were within 0.1 eV of VASP's. Its effect on the slabs is untested.", "warnings": ["Nothing tests how far the two crystals would react in time, or whether this interface could be grown. Other faces, endings or oxygen contents can give very different values."], "caution": "Some of these results are doubtful; see the notes after them.", "substrate": {"formula": "BaCu4S3", "space_group": "Cmcm", "lattice_lengths_A": [3.927, 14.27, 10.082], "face": "(011)", "cells_in_the_ending": 1, "outer_planes_before_relaxing": "S₂, Cu₃S at 0.7 Å, Cu at 1.1 Å, Ba₂ at 1.7 Å", "on_the_relaxed_bare_face": "each element's outermost atom lies at a depth of 0.0 Å for S, 0.1 Å for Cu and 1.5 Å for Ba", "hse06_gap_eV": 0.87, "r2scan_rvv10_gap_without_spin_orbit_coupling_eV": 0.17, "spin_orbit_coupling_included": true, "bare_ionisation_energy_eV": 4.97, "bare_electron_affinity_eV": 4.1}, "film": {"formula": "Sn2S3", "space_group": "Pnma", "lattice_lengths_A": [8.954, 3.755, 14.103], "face": "(001)", "cells_in_the_ending": 1, "outer_planes_before_relaxing": "S, Sn at 0.6 Å, S at 1.5 Å, Sn at 2.3 Å", "on_the_relaxed_bare_face": "each element's outermost atom lies at a depth of 0.0 Å for S and 0.7 Å for Sn", "note": "The lattice lengths are the unstrained crystal's, and the bare levels the strained film's.", "hse06_gap_eV": 1.22, "r2scan_rvv10_gap_without_spin_orbit_coupling_eV": 0.81, "spin_orbit_coupling_included": true, "bare_ionisation_energy_eV": 5.63, "bare_electron_affinity_eV": 4.4}, "fit": "2 cells of Sn₂S₃(001) on 1 of BaCu₄S₃(011), with [010] along [100], in 68.6 Å² and 176 atoms; the film is strained by +4.6% and −2.4% in the plane and −0.9% along its normal", "values": {"valence_offset_eV": -0.56, "conduction_offset_eV": -0.2, "work_of_separation_J_per_m2": 0.55, "shortest_distance_across_A": 2.25, "interface_dipole_eV": 0.1, "alignment": "staggered (type II), with the lower conduction edge in Sn₂S₃ and the higher valence edge in BaCu₄S₃"}, "standard_errors": {"valence_offset_eV": 0.2, "conduction_offset_eV": 0.2, "interface_dipole_eV": 0.2}, "definitions": {"valence_offset_eV": "The film's valence edge less the substrate's.", "conduction_offset_eV": "The film's conduction edge less the substrate's.", "work_of_separation_J_per_m2": "The energy to part the interface into two relaxed slabs, with the film still strained.", "shortest_distance_across_A": "The shortest distance between an atom of the substrate and one of the film.", "interface_dipole_eV": "How far joining raises the film's levels against the substrate's, from where a common vacuum level puts them.", "standard_errors": "Rough allowances for tied endings, a field in a slab, charge in r²SCAN's bands or a semimetal's gap on the k-mesh. They aren't statistical, and leave out the method's own error."}, "search": ["the learned potential PET-MAD, with D3's dispersion, relaxed 32 placings, and has a work of separation of 0.58 J/m² for this one", "BaCu₄S₃ ends, before relaxing and in one cell of its face, in S₂, Cu₃S at 0.7 Å, Cu at 1.1 Å, Ba₂ at 1.7 Å", "Sn₂S₃ ends, before relaxing and in one cell of its face, in S, Sn at 0.6 Å, S at 1.5 Å, Sn at 2.3 Å"], "other_endings": [], "bonding": "shortest distance across 2.25 Å (S–Cu, the film's atom first); contacts within 1.17 times their covalent radii and 0.7 Å of both atoms' shortest: S–Cu 1.5 per nm² at 2.25 Å, Sn–Cu 1.5 per nm² at 2.73 Å, S–Ba 2.9 per nm² at 3.46–3.66 Å", "structure": {"cell_A": [[3.927, 0.0, 0.0], [0.0, 17.473, 0.0], [0.0, 0.0, 67.2]], "symbols": "S S Cu Cu Cu S Cu Ba Ba Cu S Cu Cu Cu S S S S Cu Cu Cu S Cu Ba Ba Cu S Cu Cu Cu S S S S Cu Cu Cu S Cu Ba Ba Cu S Cu Cu Cu S S S S Cu Cu Cu S Cu Ba Ba Cu S Cu Cu Cu S S S S Cu Cu Cu S Cu Ba Ba Cu S Cu Cu Cu S S S S Cu Cu Cu S Cu Ba Ba Cu S Cu Cu Cu S S S Sn S Sn S S Sn S Sn S S Sn S Sn S S Sn S Sn S S Sn S Sn S S Sn S Sn S S Sn S Sn S S Sn S Sn S S Sn S Sn S S Sn S Sn S S Sn S Sn S S Sn S Sn S S Sn S Sn S S Sn S Sn S S Sn S Sn S S Sn S Sn S", "substrate_atoms": 96, "positions_from_the_learned_potential_A": [[1.96, 13.08, 7.7], [3.93, 16.68, 7.64], [1.96, 15.53, 7.72], [0.03, 6.08, 8.3], [2.01, 4.53, 8.84], [0.04, 3.87, 8.11], [3.92, 14.07, 7.82], [1.97, 1.14, 9.16], [1.99, 10.48, 9.48], [0.0, 15.84, 9.78], [0.03, 7.96, 9.36], [1.99, 6.91, 9.97], [0.06, 4.93, 10.42], [1.96, 13.91, 9.83], [0.02, 12.42, 10.89], [1.97, 15.87, 10.93], [0.01, 1.51, 11.59], [2.01, 5.19, 11.67], [3.89, 3.59, 12.39], [1.98, 12.67, 12.14], [0.01, 10.68, 12.38], [1.97, 9.51, 12.51], [1.96, 1.69, 12.72], [0.0, 7.23, 13.28], [3.93, 16.04, 13.33], [1.96, 4.11, 13.89], [1.96, 13.68, 14.12], [3.93, 12.59, 14.25], [1.96, 10.88, 14.34], [0.0, 2.18, 14.36], [1.96, 0.77, 14.89], [0.0, 4.36, 14.96], [1.96, 7.27, 15.76], [0.0, 10.86, 15.84], [1.96, 9.45, 16.36], [0.0, 0.75, 16.39], [1.96, 16.51, 16.47], [0.0, 15.41, 16.6], [0.0, 7.51, 16.84], [1.96, 13.06, 17.39], [1.96, 4.4, 17.45], [3.93, 9.94, 18.01], [0.0, 2.04, 18.24], [1.96, 0.95, 18.37], [3.93, 16.71, 18.45], [1.96, 8.01, 18.48], [0.0, 6.6, 19.0], [1.96, 10.18, 19.08], [0.0, 13.1, 19.88], [1.96, 16.68, 19.96], [3.93, 15.27, 20.48], [1.96, 6.57, 20.51], [0.0, 4.86, 20.59], [1.96, 3.77, 20.72], [1.96, 13.34, 20.95], [0.0, 1.41, 21.51], [3.93, 10.22, 21.57], [1.96, 15.77, 22.12], [1.96, 7.87, 22.36], [3.93, 6.77, 22.49], [1.96, 5.06, 22.57], [0.0, 13.84, 22.6], [1.96, 12.42, 23.12], [0.0, 16.01, 23.2], [1.96, 1.45, 24.0], [0.0, 5.04, 24.07], [1.96, 3.63, 24.6], [0.0, 12.4, 24.62], [1.96, 10.69, 24.71], [0.0, 9.6, 24.84], [0.0, 1.7, 25.07], [1.96, 7.24, 25.63], [1.96, 16.05, 25.68], [3.84, 4.17, 26.27], [0.03, 13.77, 26.45], [2.0, 12.63, 26.59], [0.07, 10.75, 26.76], [2.2, 2.09, 26.89], [3.89, 0.59, 27.19], [1.86, 4.22, 27.41], [3.89, 7.35, 27.93], [2.0, 10.91, 28.06], [3.68, 9.39, 28.91], [1.01, 1.32, 28.93], [0.05, 16.35, 28.83], [2.02, 15.37, 29.39], [1.92, 7.42, 28.93], [0.04, 12.86, 29.65], [3.78, 4.57, 29.96], [1.8, 9.17, 30.92], [1.81, 1.88, 30.9], [3.79, 1.38, 31.88], [2.06, 17.21, 30.51], [3.77, 7.81, 31.65], [1.82, 6.81, 31.06], [3.77, 10.14, 31.05], [1.81, 8.73, 59.56], [3.78, 10.38, 58.86], [3.77, 5.92, 58.14], [1.81, 7.51, 57.39], [1.81, 3.19, 56.68], [3.77, 9.08, 56.59], [3.77, 4.73, 55.92], [1.81, 6.33, 55.15], [1.81, 1.89, 54.34], [3.77, 3.58, 53.71], [3.78, 7.96, 52.61], [1.81, 6.26, 51.99], [1.81, 1.93, 51.16], [3.78, 9.07, 50.37], [3.78, 4.71, 49.75], [1.82, 7.55, 49.59], [1.82, 3.2, 48.96], [3.79, 10.34, 48.17], [3.79, 6.0, 47.35], [1.82, 4.31, 46.72], [1.82, 8.68, 45.62], [3.78, 10.37, 45.0], [3.78, 5.97, 44.17], [1.81, 7.57, 43.39], [1.81, 3.18, 42.76], [3.78, 9.09, 42.6], [3.77, 4.7, 41.97], [1.81, 6.3, 41.19], [1.81, 1.89, 40.37], [3.77, 3.58, 39.74], [3.78, 7.96, 38.64], [1.81, 6.26, 38.02], [1.8, 1.89, 37.15], [3.77, 9.22, 36.5], [3.77, 4.67, 35.95], [1.81, 7.62, 35.65], [1.8, 3.19, 35.02], [3.77, 10.26, 34.19], [3.76, 6.26, 33.87], [1.81, 4.57, 32.98], [1.81, 17.46, 59.56], [3.78, 1.64, 58.86], [3.77, 14.66, 58.14], [1.81, 16.25, 57.39], [1.81, 11.93, 56.68], [3.77, 0.35, 56.59], [3.77, 13.46, 55.92], [1.81, 15.06, 55.15], [1.81, 10.62, 54.34], [3.77, 12.31, 53.71], [3.78, 16.69, 52.61], [1.81, 15.0, 51.99], [1.81, 10.66, 51.16], [3.78, 0.33, 50.37], [3.78, 13.45, 49.75], [1.82, 16.28, 49.59], [1.82, 11.94, 48.96], [3.79, 1.6, 48.17], [3.79, 14.74, 47.35], [1.82, 13.05, 46.72], [1.82, 17.41, 45.62], [3.78, 1.63, 45.0], [3.78, 14.71, 44.17], [1.81, 16.31, 43.39], [1.81, 11.91, 42.76], [3.78, 0.35, 42.6], [3.77, 13.43, 41.97], [1.81, 15.03, 41.19], [1.81, 10.62, 40.37], [3.77, 12.31, 39.74], [3.78, 16.69, 38.64], [1.81, 15.0, 38.02], [1.81, 10.83, 37.15], [3.77, 0.29, 36.38], [3.78, 13.5, 35.54], [1.81, 16.25, 35.55], [1.81, 11.9, 34.81], [3.76, 1.6, 34.13], [3.78, 14.91, 33.35], [1.82, 13.22, 32.56]], "relaxed_positions_A": [[1.96, 13.08, 7.7], [3.93, 16.68, 7.64], [1.96, 15.53, 7.72], [0.03, 6.08, 8.3], [2.01, 4.53, 8.84], [0.04, 3.87, 8.11], [3.92, 14.07, 7.82], [1.97, 1.14, 9.16], [1.99, 10.48, 9.48], [0.0, 15.84, 9.78], [0.03, 7.96, 9.36], [1.99, 6.91, 9.97], [0.06, 4.93, 10.42], [1.96, 13.91, 9.83], [0.02, 12.42, 10.89], [1.97, 15.87, 10.93], [0.01, 1.51, 11.59], [2.01, 5.19, 11.67], [3.89, 3.59, 12.39], [1.98, 12.67, 12.14], [0.01, 10.68, 12.38], [1.97, 9.51, 12.51], [1.96, 1.69, 12.72], [0.0, 7.23, 13.28], [3.93, 16.04, 13.33], [1.96, 4.11, 13.89], [1.96, 13.68, 14.12], [3.93, 12.59, 14.25], [1.96, 10.88, 14.34], [0.0, 2.18, 14.36], [1.96, 0.77, 14.89], [0.0, 4.36, 14.96], [1.96, 7.27, 15.76], [0.0, 10.86, 15.84], [1.96, 9.45, 16.36], [0.0, 0.75, 16.39], [1.96, 16.51, 16.47], [0.0, 15.41, 16.6], [0.0, 7.51, 16.84], [1.96, 13.06, 17.39], [1.96, 4.4, 17.45], [3.93, 9.94, 18.01], [0.0, 2.04, 18.24], [1.96, 0.95, 18.37], [3.93, 16.71, 18.45], [1.96, 8.01, 18.48], [0.0, 6.6, 19.0], [1.96, 10.18, 19.08], [0.0, 13.1, 19.88], [1.96, 16.68, 19.96], [3.93, 15.27, 20.48], [1.96, 6.57, 20.51], [0.0, 4.86, 20.59], [1.96, 3.77, 20.72], [1.96, 13.34, 20.95], [0.0, 1.41, 21.51], [3.93, 10.22, 21.57], [1.96, 15.77, 22.12], [1.96, 7.87, 22.36], [3.93, 6.77, 22.49], [1.96, 5.06, 22.57], [0.0, 13.84, 22.6], [1.96, 12.42, 23.12], [0.0, 16.01, 23.2], [1.96, 1.45, 24.0], [0.0, 5.04, 24.07], [1.96, 3.63, 24.6], [0.0, 12.4, 24.62], [1.96, 10.69, 24.71], [0.0, 9.6, 24.84], [0.0, 1.7, 25.07], [1.96, 7.24, 25.63], [1.96, 16.05, 25.68], [3.86, 4.13, 26.27], [0.02, 13.79, 26.45], [1.99, 12.62, 26.55], [0.04, 10.8, 26.74], [2.08, 2.08, 26.81], [3.87, 0.65, 27.2], [1.89, 4.24, 27.38], [3.89, 7.35, 27.95], [1.98, 10.91, 28.06], [3.8, 9.44, 28.9], [1.01, 1.34, 28.95], [0.08, 16.4, 28.87], [2.04, 15.39, 29.37], [1.93, 7.53, 28.95], [0.04, 12.87, 29.63], [3.82, 4.65, 29.89], [1.85, 9.24, 30.88], [1.77, 1.87, 30.93], [3.74, 1.42, 31.91], [2.08, 17.23, 30.49], [3.81, 7.82, 31.59], [1.85, 6.81, 31.07], [3.82, 10.17, 31.09], [1.8, 8.73, 59.57], [3.77, 10.38, 58.88], [3.77, 5.93, 58.16], [1.8, 7.51, 57.41], [1.8, 3.2, 56.7], [3.77, 9.09, 56.61], [3.77, 4.73, 55.94], [1.8, 6.33, 55.16], [1.8, 1.89, 54.35], [3.76, 3.58, 53.72], [3.77, 7.96, 52.62], [1.8, 6.26, 52.0], [1.81, 1.93, 51.17], [3.77, 9.07, 50.39], [3.78, 4.72, 49.76], [1.81, 7.55, 49.6], [1.81, 3.2, 48.97], [3.78, 10.34, 48.19], [3.78, 6.01, 47.37], [1.82, 4.32, 46.74], [1.81, 8.68, 45.64], [3.77, 10.37, 45.01], [3.77, 5.97, 44.18], [1.81, 7.57, 43.4], [1.8, 3.18, 42.77], [3.77, 9.09, 42.62], [3.77, 4.7, 41.98], [1.8, 6.3, 41.21], [1.8, 1.89, 40.38], [3.76, 3.58, 39.75], [3.77, 7.96, 38.65], [1.8, 6.26, 38.03], [1.8, 1.88, 37.18], [3.77, 9.23, 36.52], [3.77, 4.66, 35.99], [1.81, 7.63, 35.7], [1.8, 3.22, 35.03], [3.77, 10.26, 34.2], [3.77, 6.28, 33.85], [1.81, 4.6, 32.98], [1.8, 17.47, 59.57], [3.77, 1.65, 58.88], [3.77, 14.66, 58.16], [1.8, 16.25, 57.41], [1.8, 11.93, 56.7], [3.77, 0.35, 56.61], [3.77, 13.47, 55.94], [1.8, 15.06, 55.16], [1.8, 10.63, 54.35], [3.76, 12.32, 53.72], [3.77, 16.7, 52.62], [1.8, 15.0, 52.0], [1.81, 10.67, 51.17], [3.77, 0.34, 50.39], [3.78, 13.45, 49.76], [1.81, 16.29, 49.6], [1.81, 11.94, 48.97], [3.78, 1.6, 48.19], [3.78, 14.74, 47.37], [1.82, 13.05, 46.74], [1.81, 17.42, 45.64], [3.77, 1.64, 45.01], [3.77, 14.71, 44.18], [1.81, 16.31, 43.4], [1.8, 11.92, 42.77], [3.77, 0.36, 42.62], [3.77, 13.44, 41.98], [1.8, 15.04, 41.21], [1.8, 10.63, 40.38], [3.76, 12.32, 39.75], [3.77, 16.7, 38.65], [1.8, 15.0, 38.03], [1.81, 10.83, 37.21], [3.76, 0.31, 36.4], [3.77, 13.49, 35.57], [1.8, 16.25, 35.59], [1.81, 11.89, 34.82], [3.76, 1.61, 34.15], [3.77, 14.88, 33.37], [1.82, 13.2, 32.57]], "largest_force_eV_per_A": 0.027}, "notes_on_the_results": {"warnings": ["The slab of BaCu₄S₃ carries a field, by which its levels are put 0.47 eV higher at the interface than in its middle. The values are less sure for that.", "In r²SCAN's narrower gaps the two crystals' bands overlap, so charge that passes between them may make the offsets too small.", "The joined cell has rearranged, moving an atom of Cu in BaCu₄S₃ by 1.3 Å, and another search could end elsewhere.", "The calculated cell of BaCu₄S₃ differs in shape from its measured one by over 5%, so the fit and the strains may not be the real crystal's."]}, "run_times": ["structure search with the learned potential PET-MAD and D3 (176 atoms): 448 s on 16 vCPUs (Intel Xeon).", "r²SCAN+rVV10 potentials and edges of a bulk crystal in our DFT code, 2 runs (16 to 20 atoms): 7 to 20 s each on 16 vCPUs (AMD EPYC).", "HSE06 band edges of a bulk crystal in our DFT code (16 atoms): 11 s on 16 vCPUs (AMD EPYC).", "HSE06 band edges of a bulk crystal in our DFT code (20 atoms): 7 s on 60 vCPUs (AMD EPYC).", "r²SCAN+rVV10 relaxation of a slab in our DFT code, 3 runs (80 to 176 atoms): 86 to 1,238 s each on 16 vCPUs (Intel Xeon).", "r²SCAN+rVV10 single point of a slab in our DFT code (176 atoms): 266 s on 60 vCPUs (Intel Xeon).", "r²SCAN+rVV10 single point of a slab in our DFT code, 2 runs (80 to 96 atoms): 37 to 178 s each on 16 vCPUs (AMD EPYC, Intel Xeon)."]}